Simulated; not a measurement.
{"formula": "Y2FeNi2", "space_group": "Immm", "property": "relaxed structure and formation energy", "method": {"name": "r²SCAN", "program": "dft", "known_error": "On magnetic metals in our tests, it missed measured formation enthalpies by 0.08 eV per atom and volumes by 2% on average. Its competing phases and elements may have used any of our builds. Put on one zero, their energies agreed within 0.13 meV per atom in nine of ten, but about one magnetic run in fifty ended in another state."}, "notes": ["A learned potential took the relaxation's first steps, and DFT finished it. No distortion of lower symmetry was looked for, except any that an order of spins or orbitals brings, so the crystal may be unstable against one.", "The hull is built from a list of measured and predicted phases of these elements, in the same method. Most of those were relaxed by a learned potential and then loosely by DFT, which in a few left the potential's cell as it was.", "In our tests the cohesive energies of 22 transition metals missed by 0.4 eV per atom on average, and a compound carries its elements' errors in proportion.", "The states at the Fermi level are averaged over about 0.1 eV.", "Our list of phases has no other structure of this formula, so none was compared.", "r²SCAN puts the magnetic metals Cr, Fe and Co too low in energy beside many of their compounds, so one that has been made can seem unstable, most of all where that element is among its competing phases. In our tests, the formation energies of CoSb, Co₂P, Zr₂Co, HfCo₂, FeGe, FeSi and Cr₃Si lay about 0.1 to 0.2 eV per atom above measured ones, but those of Pt's alloys with Cr or Fe (CrPt₃, FePt, FePt₃ and Fe₃Pt) lay about as far below.", "r²SCAN can give a metal moments that are too large, or that the real one lacks, and can choose the wrong order."], "structure": {"cell": {"a": 3.971, "b": 5.415, "c": 8.485}, "sites": [["Y", "4i", 0, 0, 0.3023], ["Fe", "2b", 0, 0.5, 0.5], ["Ni", "4g", 0, 0.2474, 0]], "relaxed_in": "r²SCAN", "before_relaxation": {"source": "a calculated one from the Alexandria database", "space_group": "Immm", "cell": {"a": 4.041, "b": 5.281, "c": 8.56}, "sites": [["Y", "4i", 0, 0, 0.3027], ["Fe", "2b", 0, 0.5, 0.5], ["Ni", "4g", 0, 0.2534, 0]]}}, "values": {"formation_energy_eV_per_atom": -0.256, "energy_above_hull_meV_per_atom": 44, "cohesive_energy_eV_per_atom": 4.7, "band_gap_eV": 0.0, "states_at_fermi_level_per_eV_per_atom": 0.62, "unenhanced_sommerfeld_coefficient_mJ_per_K2_per_mol_of_atoms": 1.46, "density_g_per_cm3": 6.39, "volume_Å3_per_atom": 18.25, "magnetic_order": "antiferromagnetic", "kind_of_order_is_decided_in_this_method": true, "net_moment_μB_per_formula_unit": 0.0, "dimensions_of_bonding": 3, "is_polar": false, "nearest_neighbours_Å": {"Fe–Ni": 2.4, "Y–Ni": 2.89}, "neighbours": {"Y": "6 Ni (2 at 2.89 and 4 at 2.94 Å), 4 Fe (2 at 3.18 and 2 at 3.24 Å) and 5 Y (1 at 3.35 and 4 at 3.47 Å)", "Fe": "4 Ni at 2.40 Å and 8 Y (4 at 3.18 and 4 at 3.24 Å) [icosahedron]", "Ni": "2 Fe at 2.40 Å (112° apart), 2 Ni at 2.68 and 2.74 Å and 6 Y (2 at 2.89 and 4 at 2.94 Å)"}, "shortest_distances_of_other_pairs_Å": {"Fe–Fe": 3.97}, "lowest_mixture_of_other_formulas": [{"formula": "YNi", "space_group": "Pnma", "share_of_atoms": 0.8, "formation_energy_eV_per_atom": -0.374, "structure_is_from": "the Materials Project"}, {"formula": "Fe", "share_of_atoms": 0.2}], "energy_above_that_mixture_meV_per_atom": 44}, "notes_on_the_results": {"notes": ["The formation energy is relative to hcp Y (ferromagnetic in r²SCAN, unlike the real metal; the moments lower that metal by about 40 meV per Y atom), ferromagnetic bcc Fe and ferromagnetic fcc Ni."]}, "run_times": {"relaxation_and_ground_state": ["The learned potential PET-OMat, first guess at the structure, which DFT may not use (5 atoms): 10 s on 4 vCPUs (Intel Xeon).", "r²SCAN single point, 8 runs: from 10 s (5 atoms, 432 k-points, light settings) to 48 s (5 atoms, 1,080 k-points, spin-polarised) on 4 vCPUs (Intel Xeon), summing to 3.0 min.", "r²SCAN single point, 4 runs (10 atoms, spin-polarised): from 18 s (240 k-points, light settings) to 50 s (216 k-points, light settings) on 16 vCPUs (Intel Xeon), summing to 2.0 min.", "r²SCAN relaxation, 2 runs (spin-polarised): 9 s (10 atoms, 210 k-points, 5 steps) and 16 s (5 atoms, 480 k-points, 6 steps) on 16 vCPUs (Intel Xeon).", "r²SCAN single point with band energies (10 atoms, 500 k-points, bands at 230 k-points, spin-polarised): 34 s on 16 vCPUs (Intel Xeon).", "Together these used 60 vCPU-minutes."]}}